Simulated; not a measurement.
{"step": "Ru(hfac)2(CO)2* + O* → Ru(hfac)(CO)2* + CF3C(O)2CHC(CF3)O*", "covered_by": "O*, 8 in the cell, or 5.0 a nm²", "abbreviations": {"hfac": "hexafluoroacetylacetonate, C5HO2F6"}, "face": "Ru(0001)", "about": "Part of a network of reactions for the thermal atomic layer deposition of Ru on itself. The slab was cut from the crystal at rev-vdW-DF2's lattice (a = 2.711, c = 4.276 Å), and is 6.4 Å thick, with its lowest 50% of atoms held. In rev-vdW-DF2's tests of this slab with Cl, CO and an adatom, a finer k-mesh than the energies' moved an energy of adsorption by up to 0.01 eV (0.5%), a wider cell (where the site was the same) by 0.01 eV (0.6%), and more held layers by 0.07 eV (3.3%), where the percentages are of those energies' mean size.", "method": "Plane-wave PAW DFT in our DFT code. rev-vdW-DF2 made the structures and vibrations, from starts that learned potentials proposed, and r²SCAN+rVV10, optB88-vdW and RPBE are single points on those structures. optB88-vdW is close kin to rev-vdW-DF2, so their agreement shows little. RPBE has no dispersion, so it binds large fragments too weakly, to the slab and to each other. A star marks what is adsorbed. Energies are electronic, with no zero-point energy unless they say so. PET-MAD ran with D3 dispersion. The slab is Ru100, with its lowest 50 atoms held, in a cell of 1.59 nm² by 27.5 Å, with a dipole correction. Its k-mesh is 2×2 shifted for structures and 3×3 shifted for energies, which are extrapolated from a Gaussian smearing of 0.2 eV. Each energy had a search for lower electronic states. rev-vdW-DF2's also tested for a magnet, and the other methods have spin only where it found one. In a bond or a structure the slab's atoms are marked (s) and the layer's (l), and z is from the slab's highest atom under the layer alone. Atoms count as bonded within 1.22 times the sum of their covalent radii plus 0.1 Å, and hollows of different stacking aren't told apart. Wavenumbers are with the slab held still, so by the reduced mass the stretch of a bond to one of its atoms is too low, by up to about half where that atom is much the lighter. The layer is held still too, so the stretch of a heavy atom's bond to one of its light atoms can be several times too low. The layer's copies are spectators, and whatever the equation names is added to them. Every structure has that same count, which stay whole on the slab but are arranged anew, and its energy is taken against the layer alone, as its own search arranged it, which needn't be the lowest way. What is added can squeeze the spectators into the rest of a small cell, which can cost more than on a wide face at this coverage. Only a metal atom that is added, bare or in a complex, may bond to spectators, and not if one of its ligands is their like. Any other bond to one counts as another species, and so as another step. Whether such a layer would form, or last at a process's temperature, isn't tested here. Each reactant and product is at its lowest found, in a cell of its own with the whole layer. But Ru(hfac)2(CO)2* was sought by landing the free molecule, so a lower form may lie behind a barrier. A path may pass through such a form, and the values still count from the given one.", "the_layer_alone_in_rev-vdW-DF2": {"copies_by_their_bonds": {"O to 3 Ru": 8}}, "search": "The learned potential PET-MAD began 64 scans, and refined the lowest. DFT tried 1 of its lowest paths, and a lower one may exist. Moves between sites, of the spectators too, are taken to be faster than the step.", "known_errors": ["Against 15 barriers of small molecules on Ru, Rh, Ir and NiAl, derived from measurements (three are those of functionals that match molecular beams, one of them RPBE), the mean absolute error was 0.41 eV (46% of the mean size) in rev-vdW-DF2, 0.50 (55%) in r²SCAN+rVV10, 0.35 (39%) in optB88-vdW and 0.16 (18%) in RPBE. On average rev-vdW-DF2 put the 7 from the gas 0.56 eV (77%) too low, the 5 splittings on the surface 0.29 eV (31%) too low and the 3 recombinations 0.28 eV (22%) too high. In rev-vdW-DF2, 29 differences between them of over 0.2 eV (0.87 on average) were 58% off, and 86% had the right sign. So rev-vdW-DF2 missed our pass mark (0.2 eV and 25%, with differences under 50% off and 85% right in sign). RPBE met it. Trends between faces are barely tested. No measured case had a halogen, a precursor or a large ligand, or was on Mo or a silicide.", "In all 26 whole reactions that were checked against tabulated enthalpies (of metal halides, carbonyls and RuO₄), all four methods put the way from the gaseous precursor to the film too far uphill, by a mean 1.6 to 1.9 eV a molecule (47% to 57% of the mean size). Their spread doesn't show this error, and how it's shared among the steps is unknown.", "That check is of clean faces. Among spectators only two values were checked, water's binding among O on Ru and CO's barrier to burning among O on Rh (with 0.44 of a layer, against the measured 0.5), and the mean absolute error was 0.18 eV (20% of the mean size) in rev-vdW-DF2, 0.33 (37%) in r²SCAN+rVV10, 0.18 (21%) in optB88-vdW and 0.27 (30%) in RPBE. These are too few for a pass.", "A lower arrangement may exist. A fragment that is no step's reactant has seldom had such a start.", "Of 161 random states and tops on covered faces, a search twice as long from another seed found one lower by over 0.1 eV for 29 (18%), by 1.12 eV at most, and only a higher one for 25. It found one for 1 of the 2 that had none.", "In 14 random cases with no spin in the narrower cells, VASP's r²SCAN+rVV10 gave the saddles' heights over their two ends within 0.008 eV of this program's on average (1.0% of their mean size), and 0.04 eV at worst."], "outcome": "On the lowest proposed path DFT couldn't converge this step's saddle, so the barrier is only an estimate, which may be too high or too low. The top is no stationary point: DFT relaxed it with its reacting coordinates held where PET-MAD's path was highest, and with springs on any other bond within the adsorbate that was about to part. Its distances from the slab were held too, as a first relaxation slid away from that point or was otherwise unsound. ", "in_rev-vdW-DF2": {"apart": {"Ru(hfac)2(CO)2*": "Ru to 1 Ru; C to 2 Ru; O to 1 Ru (×3); C to 1 Ru (×3); F to 1 Ru", "O*": "O to 3 Ru"}, "at_the_top": {"bonds_to_the_slab_Å": {"Ru1–Ru(s)": [2.96], "C2–Ru(s)": [2.05, 2.48], "O3–Ru(s)": [2.13], "O20–Ru(s)": [2.03], "C21–Ru(s)": [2.22], "C22–Ru(s)": [2.17], "C24–Ru(s)": [2.27], "O25–Ru(s)": [2.07], "O34–Ru(s)": [1.96, 2.01, 2.05]}, "own_bonds_Å": {"Ru1–C2": 1.94, "C2–O3": 1.24, "Ru1–C4": 1.82, "C4–O5": 1.15, "Ru1–O6": 2.05, "O6–C7": 1.28, "C7–C8": 1.39, "C8–C10": 1.4, "Ru1–O11": 2.12, "C10–O11": 1.26, "C10–C12": 1.54, "C12–F13": 1.36, "C12–F14": 1.33, "C12–F15": 1.35, "C7–C16": 1.55, "C16–F17": 1.34, "C16–F18": 1.35, "C16–F19": 1.35, "O20–C21": 1.35, "C21–C22": 1.49, "C22–C24": 1.43, "C24–O25": 1.33, "C24–C26": 1.52, "C26–F27": 1.34, "C26–F28": 1.4, "C26–F29": 1.33, "C21–C30": 1.56, "C30–F31": 1.37, "C30–F32": 1.33, "C30–F33": 1.35}, "bader_charge_e": -1.97, "bader_charges_e": {"Ru1": 1.08, "C2": 0.53, "O3": -1.08, "C4": 1.01, "O5": -1.06, "O6": -1.01, "C7": 0.76, "C8": -0.01, "C10": 0.83, "O11": -1.06, "C12": 1.78, "F13": -0.61, "F14": -0.62, "F15": -0.62, "C16": 1.8, "F17": -0.62, "F18": -0.62, "F19": -0.61, "O20": -1.02, "C21": 0.56, "C22": -0.11, "C24": 0.57, "O25": -1.04, "C26": 1.72, "F27": -0.61, "F28": -0.62, "F29": -0.63, "C30": 1.77, "F31": -0.61, "F32": -0.62, "F33": -0.63, "O34": -0.77}, "work_function_eV": {"the_layer_alone": 5.69, "with_it": 5.67}, "to_the_nearest_spectators_Å": ["F29–O(l) 2.84", "F29–O(l) 2.91", "O6–O(l) 2.96"]}}, "notes": ["Some of the clean face's values are from a cell of another width.", "The clean face's top is no saddle.", "The two faces' tops are bound in unlike ways, so their difference includes a change of path."], "run_times": ["a search for a fragment's layers with the learned potential PET-MAD (137 atoms): 3,325 s on 16 vCPUs (AMD EPYC).", "anneals by molecular dynamics, and relaxations with a learned potential, and not DFT (108 atoms): 91 s on one shared H100.", "relaxations with a learned potential, and not DFT (108 atoms): 1 s on one shared H100.", "rev-vdW-DF2 relaxation of a slab in our DFT code, 4 runs (108 atoms): 76 to 169 s each on 16 vCPUs (AMD EPYC).", "rev-vdW-DF2 single point on a slab in our DFT code, with a search for lower electronic states, 3 runs (108 atoms): 48 to 780 s each on 16 vCPUs (AMD EPYC).", "a search for a fragment's poses with the learned potential PET-MAD (133 atoms): 2,227 s on 16 vCPUs (AMD EPYC).", "a search for a step's saddles with the learned potential PET-MAD, 2 runs (134 to 142 atoms): 5,629 to 8,988 s each on 16 vCPUs (AMD EPYC, Intel Xeon).", "a search for a fragment's poses among spectators with the learned potential PET-MAD (141 atoms): 2,974 s on 16 vCPUs (Intel Xeon).", "rev-vdW-DF2 search for a saddle and its ends in our DFT code, with the learned potential PET-MAD choosing the steps (142 atoms): 25,802 s on 16 vCPUs (Intel Xeon).", "r²SCAN+rVV10 single point on a slab in our DFT code, with a search for lower electronic states, 2 runs (108 to 142 atoms): 284 to 1,056 s each on 16 vCPUs (AMD EPYC, Intel Xeon).", "optB88-vdW single point on a slab in our DFT code, with a search for lower electronic states, 2 runs (108 to 142 atoms): 93 to 314 s each on 16 vCPUs (AMD EPYC, Intel Xeon).", "RPBE single point on a slab in our DFT code, with a search for lower electronic states, 2 runs (108 to 142 atoms): 75 to 180 s each on 16 vCPUs (AMD EPYC).", "rev-vdW-DF2 relaxation of a held top in our DFT code, with the learned potential PET-MAD choosing the steps (142 atoms): 375 s on 16 vCPUs (Intel Xeon).", "a run of our DFT code that needed more memory (142 atoms): 478 s on 16 vCPUs (Intel Xeon).", "rev-vdW-DF2 single point on a slab in our DFT code, with a search for lower electronic states (142 atoms): 720 s on 32 vCPUs (Intel Xeon).", "rev-vdW-DF2 force constants of an adsorbate by finite differences in our DFT code, 6 runs (142 atoms): 2,004 to 3,273 s each on 16 vCPUs (Intel Xeon)."]}